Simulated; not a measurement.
{"formula": "MgSiP2", "space_group": "I-42d", "property": "point defect", "of": {"defect": "Si on P's site"}, "method": {"name": "DD-RSH-CAM supercell at one k-point, with the atoms held where r²SCAN left them after a search in PBEsol, and corrected for its size", "program": "VASP 6.6.1, with our DFT code for the band gap and the permittivities, and pydefect 0.10.1 for the correction", "known_error": "This sort of defect wasn't checked systematically, but donors' levels deeper than 0.1 eV were 0.4 eV from measured ones on average, and anion vacancies' 0.2 eV."}, "notes": ["Charges from +3 to −1 were calculated, in a supercell of 48 atoms whose images lie 10.4 Å apart. There, at one mean-value k-point, away from Γ, VASP relaxed 15 defect structures with PBEsol, and then, with r²SCAN, the best at each charge that the defect held. A relaxation stops, often at its first step in the second functional, once it is predicted to gain under 4 meV more in the first or 8 meV in the second, and that gain is counted. One that runs out of steps may have up to 50 meV left. The size correction (after Kumagai and Oba) uses a static permittivity of 10.0 to 10.4 by axis.", "VASP then ran DD-RSH-CAM on four of the defect's structures and on the perfect cell, with the atoms held. Those are the states that were stable in r²SCAN or might become so, and the hybrid hasn't tested any other charge. The valence-band top is the perfect cell's highest level, moved by r²SCAN's step from its k-point to the true top, and the gap of 2.2 eV is DD-RSH-CAM's by our DFT code. DD-RSH-CAM's share of exact exchange falls from 100% at short range to 13% at long range, which is the inverse of the crystal's electronic permittivity, and is half way between at 0.4 Å.", "Only the nearest neighbours are listed, so longer bonds may be left out.", "The remaining notes are on the crystal's structure and ground state.", "The gap in r²SCAN is typically 20 to 30% too narrow, by our tests."], "caution": "Some of these results are doubtful; see the notes after them.", "values": {"host_band_gap_eV": 2.18, "stable_charges": [2, 1, 0, -1], "transition_levels": [{"charges": "+2/+1", "above_valence_band_eV": 0.0, "below_conduction_band_eV": 2.18}, {"charges": "+1/0", "above_valence_band_eV": 0.7, "below_conduction_band_eV": 1.48}, {"charges": "0/-1", "above_valence_band_eV": 1.34, "below_conduction_band_eV": 0.84}]}, "structure": {"cell": {"a": 5.722, "c": 10.192}, "sites": [["Mg", "4a", 0, 0, 0], ["Si", "4b", 0, 0, 0.5], ["P", "8d", 0.2927, 0.25, 0.125]], "relaxed_in": "r²SCAN", "starting_structure": "a calculated one from the Open Quantum Materials Database"}, "ground_state": {"method": "r²SCAN", "program": "our DFT code", "energy_above_hull_meV_per_atom": 0, "magnetic_order": "none"}, "notes_on_the_results": {"notes": ["As the Fermi level rises through the gap, the defect's charge goes from +2 to +1, then 0, then −1. (+2/+1) lies 0.00 eV above the valence-band top and 2.18 eV below the conduction-band bottom. (+1/0) lies 0.70 eV above the valence-band top and 1.48 eV below the conduction-band bottom. (0/−1) lies 1.34 eV above the valence-band top and 0.84 eV below the conduction-band bottom.", "Counting from the valence-band top, the study from r²SCAN's energies, in HSE06's gap of 2.0 eV, has (+1/0) at 0.51 eV; (0/−1) at 1.24 eV. That puts (+1/0) 1.49 eV and (0/−1) 0.76 eV below HSE06's conduction-band bottom.", "At a charge of −1, it has 2 Si at 2.28 Å and 2 Mg at 2.55 Å, where P had 2 Si at 2.25 Å and 2 Mg at 2.54 Å. At a charge of 0, with one unpaired electron and 54% of the atoms' spin on one Si, it has 2 Si at 2.31 Å and 2 Mg at 2.65 Å, where P had 2 Si at 2.25 Å and 2 Mg at 2.54 Å. At a charge of +1, it has 2 Si at 2.29 to 2.38 Å, 1 P at 2.47 Å and 1 Mg at 2.63 Å, where P had 2 Si at 2.25 Å and 2 Mg at 2.54 Å, and lies 0.8 Å off the site. At a charge of +2, with one unpaired electron and 37% of the atoms' spin on one Si, it has 2 Si at 2.30 to 2.44 Å, 1 P at 2.40 Å and 1 Mg at 2.76 Å, where P had 2 Si at 2.25 Å and 2 Mg at 2.54 Å, and lies 0.9 Å off the site.", "That near the valence-band top, and at so high a charge, (+2/+1) may not lie in the gap at all, given the error of the correction for the cell's size."]}, "run_times": {"this_property": ["Our DFT code, r²SCAN DFPT permittivity and Born charges with their ground state (8 atoms, 5×5×5 k-mesh, 5×5×5 k-mesh for the density and further k-points of its own for the field's response): 10 s on 16 vCPUs (AMD EPYC).", "Our DFT code, RPA@r²SCAN dielectric matrix at one q-point with its ground state (8 atoms, 4 k-points, 696 empty bands, 150 eV screening cutoff): 8 s on 16 vCPUs (AMD EPYC).", "Our DFT code, DD-RSH-CAM single point (8 atoms, 75 k-points): 20 s on 16 vCPUs (AMD EPYC).", "Our DFT code, DD-RSH-CAM's screened stand-in single point with band energies (8 atoms, 75 k-points, bands at 4 k-points): 37 s on 16 vCPUs (AMD EPYC).", "Our DFT code, r²SCAN single point (8 atoms, 75 k-points): 5 s on 4 vCPUs (AMD EPYC).", "Our DFT code, HSE06 single point with band energies (8 atoms, 75 k-points, bands at 4 k-points): 31 s on 16 vCPUs (AMD EPYC).", "Our DFT code, r²SCAN single point with band energies (8 atoms, 5×5×5 k-mesh, bands at 4 k-points): 7 s on 4 vCPUs (AMD EPYC).", "Our DFT code, r²SCAN DFPT Γ-point phonons, permittivity and Born charges with their ground state (8 atoms, 5×5×5 k-mesh, 5×5×5 k-mesh for the density and further k-points of its own for the field's response): 1.8 min on 4 vCPUs (Intel Xeon).", "pydefect, finite-size charge corrections, 19 runs: 2 to 3 s each on 4 vCPUs, summing to 39 s.", "Its runs, timed or not, include those on the perfect crystal, and the semilocal search for the defect's structures."]}}